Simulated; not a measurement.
{"formula": "AcTi4S8", "space_group": "R-3m", "property": "magnetic ground state among collinear orders", "method": {"name": "r²SCAN", "program": "dft", "known_error": "On metals with no moment on V to Ni or in an f shell in our tests, it told rightly whether a magnet has a net moment or is an antiferromagnet in 4 of 7, gave moments to 7 of 18 that have no magnetic order, and made weak magnets' moments several times too large."}, "notes": ["The moments are spins alone, and a site's is that within a sphere whose radius is about 0.4 of its atom's shortest bond.", "A label such as Ti1 counts that element's sites, in the structure's order.", "The polarisation is averaged over about 0.1 eV.", "The values leave out spin–orbit coupling."], "caution": "Some of these results are doubtful; see the notes after them.", "structure": {"cell": {"a": 6.912, "c": 21.284}, "sites": [["Ac", "3a", 0, 0, 0], ["Ti", "3b", 0, 0, 0.5], ["Ti", "9d", 0.5, 0, 0.5], ["S", "6c", 0, 0, 0.2324], ["S", "18h", 0.1636, 0.8364, 0.5675]], "relaxed_in": "r²SCAN", "starting_structure": "a calculated one from the Alexandria database"}, "values": {"magnetic_order": "ferrimagnetic", "kind_of_order_is_decided_in_this_method": false, "net_moment_μB_per_formula_unit": 0.09, "magnetisation_T": 0.003, "site_moments_μB": {"Ti1": -0.06, "Ti2": 0.04}, "spin_polarisation_at_fermi_level_percent": 13, "list_of_orders": [{"order": "spins opposed in none of the Ti1–Ti2 pairs at 3.46 Å and all at 7.37 Å (0.2 μB on Ti)", "energy_meV_per_magnetic_atom": -1.3}, {"order": "parallel spins", "energy_meV_per_magnetic_atom": 0}, {"order": "spins opposed in 1/3 of the Ti1–Ti2 pairs at 3.46 Å and 1/3 at 7.37 Å (0.2 μB on Ti)", "energy_meV_per_magnetic_atom": 2.6}, {"order": "no moments", "energy_meV_per_magnetic_atom": 6.7}]}, "ground_state": {"method": "r²SCAN", "program": "dft", "energy_above_hull_meV_per_atom": 17}, "notes_on_the_results": {"notes": ["By their coarse meshes of k-points, the list's energies can be several meV off.", "The magnetic order is undecided, since the lowest states are too close to rank with confidence. One of them has a net moment of 0.5 μB per formula unit, and the values are for another. Spins are opposed in all of the Ti1–Ti2 pairs at 3.46 Å and in none of the Ti2–Ti2 pairs at 3.46 Å. DFT often gives a metal weak moments that the real one lacks, so this one's may not be real.", "This is the lowest state found from seven collinear starts. The list's distances and energies, per Ti, are from rougher runs with fewer k-points, on the structure relaxed from parallel spins. With the two compared states relaxed and with the full k-points, the lowest of them no longer lies lower."]}}